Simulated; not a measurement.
{"formula": "NiC2O4", "space_group": "P2_1/c", "property": "lattice thermal conductivity", "of": {"temperature_K": 300}, "method": {"name": "the phonons' Boltzmann equation with three-phonon, four-phonon and isotope scattering but none by spins, and wave-like tunnelling between branches, on forces from r²SCAN+U", "program": "The DFT code, phono3py 4.13 and FourPhonon 1.3, with our own scripts for the force constants", "known_error": "In our test of r²SCAN near 300 K on 44 crystals that are bonded in three dimensions, it lay typically 13% above single crystals' measured values and 50% above polycrystals', and one in ten was off by a factor of 2. None of those was a metal or a magnet, or held hydrogen."}, "notes": ["The crystal is taken as perfectly ordered, and any mixing of its elements on one kind of site, as in a solid solution, would usually lower the conductivity, and greatly if their masses differ widely.", "The conductivity is a mean over directions, for the perfect lattice as it is at 0 K, whether or not that survives to this temperature.", "The force constants were fitted to the forces in 50 randomly displaced supercells, with Born charges found by perturbation theory with PBEsol+U, on the crystal as relaxed in that, with a U of 6.2 eV on Ni.", "The forces are those of the antiferromagnetic state that was calculated, at 0 K. Heat that the spins carry is left out, and so is their scattering of phonons. That scattering would lower the lattice's part, above all where the spins are disordered. In our test at 300 K, MnF₂, MnO and MnTe, and NiO and Fe₂O₃ with a U, came out at 0.7 to 1.4 times their measured conductivities, but Cr₂O₃ at 3.4 times.", "The strongest bonds set the cubic forces' share, which says little of a loosely held atom.", "The carriers' medians are weighted by the heat that each mode carries, and that of the free path needn't be the product of the other two. These medians follow whichever modes still carry the heat, so more scattering can raise them.", "The carriers' speed along a direction is only its part that way, and the figures that name no direction are of the mean.", "Branches are counted from the lowest at each wavevector.", "The phonons' mesh has 567 wavevectors, and a listed mode's share of the heat is that of all its equivalent wavevectors together. The modes nearest Γ also stand for the longer waves that the mesh misses, so their shares, and those of the lowest frequencies, depend on the mesh.", "Tunnelling between branches is in the conductivity, and is left out of the shares of the heat and of the medians.", "The grains' walls are taken to scatter every phonon. The values by axis within one grain have the bulk crystal's tunnelling.", "An element's sites are numbered in the order in which the structure lists them.", "The heat capacity and the diffusivity too are the vibrations' alone.", "Wavevectors q are in the reciprocal axes of the conventional cell.", "The remaining notes are on the crystal's structure and ground state.", "In our tests on oxides of divalent Mn or Ni, the gap in r²SCAN with a U was mostly too narrow, by up to 1.8 eV.", "r²SCAN+U can choose the wrong magnetic order, or give one to a crystal that really has none."], "structure": {"cell": {"a": 5.306, "b": 4.984, "c": 6.007, "beta": 119.98}, "sites": [["Ni", "2a", 0, 0, 0], ["C", "4e", 0.4547, 0.122, 0.91], ["O", "4e", 0.197, 0.2074, 0.8194], ["O", "4e", 0.3572, 0.7195, 0.6331]], "relaxed_in": "r²SCAN+U (U = 2.4 eV on Ni)", "starting_structure": "a calculated one from the Materials Project"}, "values": {"conductivity_W_per_m_K": 8.0, "conductivity_by_axis_W_per_m_K": {"a": 13, "b": 5.2, "c": 7.0}, "principal_conductivities_W_per_m_K": [5.2, 6.0, 13], "isotopically_pure_conductivity_W_per_m_K": 8.1, "conductivity_in_100_nm_grains_W_per_m_K": 5.9, "conductivity_by_axis_within_one_100_nm_grain_W_per_m_K": {"a": 9.8, "b": 3.7, "c": 5.2}, "frequency_below_which_heat_is_carried_in_100_nm_grains_cm-1": {"50%": 106, "90%": 225}, "percent_of_heat_by_the_lowest_three_branches_in_100_nm_grains": 60, "lattice_thermal_diffusivity_mm2_per_s": 3.3, "isochoric_heat_capacity_MJ_per_m3_K": 2.47, "heat_carriers": {"median_free_path_nm": 23, "median_speed_km_per_s": 3.6, "median_lifetime_ps": 6.0, "percent_of_heat_capacity_that_carries_half_the_heat": 1.8}, "heat_carriers_along_the_best_direction": {"median_speed_km_per_s": 3.3, "median_lifetime_ps": 4.4, "percent_of_heat_capacity_that_carries_half_the_heat": 1.4}, "heat_carriers_along_the_worst_direction": {"median_speed_km_per_s": 2.5, "median_lifetime_ps": 7.5, "percent_of_heat_capacity_that_carries_half_the_heat": 0.63}, "frequency_below_which_heat_is_carried_cm-1": {"50%": 88, "90%": 211}, "percent_of_heat_by_frequency_cm-1": {"0 to 50": 20, "50 to 100": 39, "100 to 150": 16, "150 to 200": 13, "200 to 250": 8, "250 to 300": 3, "over 300": 3}, "percent_of_heat_by_branch": {"1": 28, "2": 18, "3": 23, "4": 4, "5": 4, "6": 4, "7 to 42": 19}, "modes_that_carry_the_most_heat": [{"branch": 3, "at": "q = (1/9, 1/9, 0)", "equivalent_wavevectors": 4, "frequency_cm-1": 78, "speed_km_per_s": 8.2, "lifetime_ps": 12, "percent_of_heat": 3.3}, {"branch": 3, "at": "q = (1/9, 0, 0)", "equivalent_wavevectors": 2, "frequency_cm-1": 72, "speed_km_per_s": 9.1, "lifetime_ps": 15, "percent_of_heat": 3.1}, {"branch": 1, "at": "q = (0, 1/9, 0)", "equivalent_wavevectors": 2, "frequency_cm-1": 24, "speed_km_per_s": 3.3, "lifetime_ps": 97, "percent_of_heat": 2.4}, {"branch": 3, "at": "q = (1/9, 1/9, −1/7)", "equivalent_wavevectors": 4, "frequency_cm-1": 72, "speed_km_per_s": 7.3, "lifetime_ps": 10, "percent_of_heat": 2.4}, {"branch": 1, "at": "q = (0, 0, 1/7)", "equivalent_wavevectors": 2, "frequency_cm-1": 34, "speed_km_per_s": 3.8, "lifetime_ps": 62, "percent_of_heat": 2.3}, {"branch": 2, "at": "q = (0, 1/9, 1/7)", "equivalent_wavevectors": 4, "frequency_cm-1": 41, "speed_km_per_s": 3.6, "lifetime_ps": 38, "percent_of_heat": 2.1}, {"branch": 1, "at": "q = (0, 1/9, 1/7)", "equivalent_wavevectors": 4, "frequency_cm-1": 29, "speed_km_per_s": 3.2, "lifetime_ps": 39, "percent_of_heat": 1.7}, {"branch": 1, "at": "q = (1/9, 1/9, 0)", "equivalent_wavevectors": 4, "frequency_cm-1": 32, "speed_km_per_s": 3.5, "lifetime_ps": 33, "percent_of_heat": 1.6}], "heat_capacity_weighted_anharmonic_linewidth_percent_of_frequency": 1.6, "cubic_forces_at_classical_thermal_displacements_percent_of_harmonic": 12, "four_phonon_percent_of_heat_carrying_phonons_scattering": 11, "tunnelling_percent_of_conductivity": 3}, "ground_state": {"method": "r²SCAN+U", "program": "dft", "energy_above_hull_meV_per_atom": 88, "magnetic_order": "antiferromagnetic"}, "notes_on_the_results": {"notes": ["The direction of the lowest principal value lies along b.", "The conductivity would be 15% higher without four-phonon scattering, and unchanged in the relaxation-time approximation.", "Our own correction for the longest sound waves, which phono3py's mesh samples poorly, gives 12% of the conductivity.", "Tunnelling isn't calculated again for the mean values without four-phonon scattering, with one isotope of each element and in grains, but is held at 0.27 W/(m K).", "By the fitted force constants, the lowest optical mode at Γ is 115 cm⁻¹, with 89% of its kinetic energy on O (55% on O2 and 34% on O1) and 11% on C; and the lowest mode of the waves that double the cell, at q = (0, 1/2, 1/2), is 91 cm⁻¹, with 59% of its kinetic energy on Ni, 29% on O (16% on O2 and 13% on O1) and 12% on C.", "A separate calculation of its harmonic spectrum, by frozen waves, found no imaginary mode at its own wavevectors."]}, "run_times": {"this_property": ["Drawing of randomly displaced supercells: 3 s on 4 vCPUs (AMD EPYC).", "r²SCAN+U single point, 38 runs (spin-polarised): from 46 s (112 atoms, 4 k-points) to 4.8 min (84 atoms, 2×2×2 k-mesh) on 4 vCPUs, summing to 75 min.", "r²SCAN+U single point, 7 runs (spin-polarised): from 20 s (112 atoms, 4 k-points) to 48 s (140 atoms, 4 k-points) on 16 vCPUs (AMD EPYC), summing to 3.8 min.", "r²SCAN+U single point, 9 runs (spin-polarised): from 3 s (112 atoms, 4 k-points) to 5 s (140 atoms, 4 k-points) on one H100 GPU, summing to 35 s.", "PBEsol+U single point (28 atoms, 36 k-points, spin-polarised): 13 s on 4 vCPUs (AMD EPYC).", "PBEsol+U single point (28 atoms, 150 k-points, spin-polarised): 15 s on 16 vCPUs (AMD EPYC).", "PBEsol+U relaxation (28 atoms, 36 k-points, spin-polarised, 7 steps): 16 s on 16 vCPUs (AMD EPYC).", "PBEsol+U single point with band energies, 3 runs (28 atoms, 150 k-points, spin-polarised): from 17 s (bands at 17 k-points) to 24 s (bands at 94 k-points) on 16 vCPUs (AMD EPYC), summing to 59 s.", "PBEsol+U DFPT permittivity and Born charges with their ground state (28 atoms, 36 k-points, spin-polarised): 16 min on 4 vCPUs (Intel Xeon Platinum 8259CL).", "phono3py and FourPhonon, phonon Boltzmann transport with three-phonon scattering and randomly sampled four-phonon processes, after a fit of force constants to given forces (14 atoms, 567 three-phonon q-points): 7.8 min on 16 vCPUs (AMD EPYC).", "Together these used 9.6 vCPU-hours and 35 s of an H100."]}}